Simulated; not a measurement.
{"formula": "Sc6Al2O", "space_group": "Fm-3m", "property": "magnetic moments under pressure", "method": {"name": "r²SCAN, from cells of slightly less and more volume with the shape and atoms relaxed, at 0 K", "program": "dft", "known_error": "In our tests of r²SCAN on three strongly magnetic metals, the net moment's fall with pressure was within 12% of the measured one in two of them, but three times too small in YFe₂, and in 29 crystals whose d ln m/d ln V was 1 or more, another meta-GGA found no magnetic order in half, and typically differed by a factor of two in the rest."}, "caution": "The crystal's structure or ground state is in some doubt; see the notes after the results.", "structure": {"cell": {"a": 8.831}, "sites": [["Sc", "24e", 0.2489, 0, 0], ["Al", "8c", 0.25, 0.25, 0.25], ["O", "4a", 0, 0, 0]], "relaxed_in": "r²SCAN", "starting_structure": "a calculated one from the Alexandria database"}, "values": {"log_moment_slope_with_log_volume": 1.31, "hydrostatic_bulk_modulus_GPa": 83.8}, "ground_state": {"method": "r²SCAN", "program": "dft", "energy_above_hull_meV_per_atom": 40, "magnetic_order": "antiferromagnetic", "kind_of_order_is_decided_in_this_method": false}, "notes_on_the_results": {"notes": ["With 2% less and more volume (steps of 0.02 in ln V), and the shape and atoms relaxed, in the same magnetic order, the pressure changes by +1.74 and −1.61 GPa, which is a bulk modulus of 83.8 GPa.", "The integral of the spin density's size, which is 0.23 μB per atom, changes by −2.58% when squeezed and by +2.67% when stretched, so d ln m/d ln V is 1.31.", "The remaining notes are on the crystal's structure and ground state.", "The magnetic order is undecided, since the lowest states are too close to rank with confidence. DFT often gives a metal weak moments that the real one lacks, so this one's may not be real.", "In its magnetic order, a distortion strains the crystal by up to 0.4%, which is averaged out in the structure that is given."]}, "run_times": {"this_property": ["r²SCAN relaxation in a fixed cell, 5 runs (18 atoms, 256 k-points, spin-polarised): from 17 s (1 step) to 30 s (3 steps) on 16 vCPUs (AMD EPYC), summing to 2.0 min."]}}